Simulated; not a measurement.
{"formula": "C22H8F8I4", "space_group": "P-1", "property": "relaxed structure and formation energy", "method": {"name": "r²SCAN+rVV10", "program": "dft", "known_error": "On molecular and organic crystals with hydrogen in our tests, none with a Hubbard U, it put 14 formation energies 0.1 eV per atom below their measured enthalpies, and made volumes 5% too small, on average. Its competing phases and elements may have used any of our builds. Put on one zero, their energies agreed within 0.13 meV per atom in nine of ten, but about one magnetic run in fifty ended in another state."}, "notes": ["The values with spin–orbit coupling rest on a further run, with no atom moved. All the others leave it out.", "The hull is built from a list of measured and predicted phases of these elements, in the same method. Most of those were relaxed by a learned potential and then loosely by DFT, which in a few left the potential's cell as it was.", "The cohesive energy is relative to free atoms, and not to free molecules.", "An organic compound can lie far above the hull and still keep, since its bonds change only over high barriers.", "The groups are judged by their atoms' distances, and leave out bonds to metals.", "A label such as C1 counts that element's sites, in the structure's order.", "Our list of phases has no other structure of this formula, so none was compared.", "In a crystal of molecules, the gap in r²SCAN+rVV10 was typically 35 to 45% narrower than by G₀W₀ in our tests."], "values": {"formation_energy_eV_per_atom": -0.288, "energy_above_hull_meV_per_atom": 352, "cohesive_energy_eV_per_atom": 5.08, "band_gap_eV": 3.06, "gap_is_direct": false, "least_direct_gap_eV": 3.18, "density_g_per_cm3": 2.68, "volume_Å3_per_atom": 13.77, "magnetic_order": "none", "formation_energy_with_spin_orbit_eV_per_atom": -0.286, "band_gap_with_spin_orbit_eV": 3.07, "least_direct_gap_with_spin_orbit_eV": 3.19, "covalent_groups_of_non_metals_per_formula_unit": {"C10H8": 1, "C6F4I2": 2}, "dimensions_of_bonding": 0, "is_polar": false, "nearest_neighbours_Å": {"C–H": 1.08, "C–F": 1.33, "C–C": 1.37, "C–I": 2.07}, "neighbours": {"C1, C3, C4 and C5": "1 H at 1.08 to 1.09 Å and 2 C at 1.37 to 1.41 Å (C–C–C 120 to 121°)", "C2": "3 C (2 at 1.41 and 1 at 1.43 Å)", "C6, C7, C10 and C11": "1 F at 1.33 to 1.34 Å and 2 C at 1.39 Å", "C8 and C9": "2 C at 1.39 Å (118° apart) and 1 I at 2.07 to 2.08 Å", "H1, H2, H3 and H4": "1 C at 1.08 to 1.09 Å", "I1 and I2": "1 C at 2.07 to 2.08 Å", "F1, F2, F3 and F4": "1 C at 1.33 to 1.34 Å"}, "lowest_mixture_of_other_formulas": [{"formula": "C", "share_of_atoms": 0.524}, {"formula": "HF", "space_group": "Cmc2_1", "share_of_atoms": 0.381, "formation_energy_eV_per_atom": -1.678, "structure_is_from": "our own calculations"}, {"formula": "I2", "share_of_atoms": 0.095}], "energy_above_that_mixture_meV_per_atom": 352}, "measured": ["Measured at an unlisted temperature: a = 6.136 Å, b = 9.599 Å, c = 11.437 Å, α = 70.15°, β = 86.36° and γ = 82.98° (Shen et al., CrystEngComm, 2012; COD 7208275). The relaxed volume is 8.0% smaller. In the measured cell, the relaxed fractional coordinates put every atom but H within 0.20 Å of its measured place, and every H within 0.35 Å. A measured place of H is often rough, above all where it was found with X-rays, which hardly see H and put it too near the atom that it is bonded to.", "Measured: volume 14.97 Å³/atom (296 K, diffraction)."], "structure": {"cell": {"a": 5.978, "b": 9.474, "c": 10.872, "alpha": 71.57, "beta": 86.59, "gamma": 82.04}, "sites": [["C", "2i", 0.0282, 0.2752, 0.4206], ["C", "2i", 0.1044, 0.4942, 0.5312], ["C", "2i", 0.1373, 0.6061, 0.5865], ["C", "2i", 0.2339, 0.2636, 0.4827], ["C", "2i", 0.2712, 0.3713, 0.5362], ["C", "2i", 0.3169, 0.1388, 0.0366], ["C", "2i", 0.3165, 0.7608, 0.8917], ["C", "2i", 0.384, 0.082, 0.165], ["C", "2i", 0.3839, 0.7036, 0.0198], ["C", "2i", 0.4304, 0.2446, 0.9459], ["C", "2i", 0.4313, 0.8652, 0.8005], ["H", "2i", -0.0005, 0.8102, 0.6215], ["H", "2i", 0.2952, 0.5968, 0.6347], ["H", "2i", 0.3622, 0.1693, 0.4877], ["H", "2i", 0.4289, 0.3634, 0.5838], ["I", "2i", 0.2114, 0.9248, 0.3009], ["I", "2i", 0.2159, 0.5444, 0.1556], ["F", "2i", 0.1415, 0.0923, -0.0024], ["F", "2i", 0.1408, 0.7136, 0.8528], ["F", "2i", 0.3564, 0.2957, 0.8246], ["F", "2i", 0.3623, 0.9123, 0.6779]], "relaxed_in": "r²SCAN+rVV10", "before_relaxation": {"source": "a measured one from the Crystallography Open Database", "space_group": "P-1", "cell": {"a": 6.136, "b": 9.599, "c": 11.437, "alpha": 70.15, "beta": 86.36, "gamma": 82.98}, "sites": [["C", "2i", 0.0118, 0.2843, 0.4206], ["C", "2i", 0.0987, 0.4894, 0.5316], ["C", "2i", 0.1394, 0.5968, 0.5865], ["C", "2i", 0.2085, 0.2687, 0.4832], ["C", "2i", 0.2516, 0.3643, 0.5365], ["C", "2i", 0.3179, 0.1376, 0.0396], ["C", "2i", 0.3339, 0.7523, 0.8976], ["C", "2i", 0.3768, 0.0873, 0.1624], ["C", "2i", 0.3936, 0.7021, 0.0211], ["C", "2i", 0.4313, 0.2399, 0.9497], ["C", "2i", 0.4469, 0.8549, 0.8081], ["H", "2i", 0.0144, 0.7855, 0.6153], ["H", "2i", 0.2701, 0.5856, 0.6273], ["H", "2i", 0.312, 0.188, 0.4871], ["H", "2i", 0.3829, 0.3495, 0.5775], ["I", "2i", 0.2064, 0.9325, 0.298], ["I", "2i", 0.2224, 0.5482, 0.1571], ["F", "2i", 0.1494, 0.0869, 0.0044], ["F", "2i", 0.1648, 0.7006, 0.8631], ["F", "2i", 0.366, 0.2858, 0.8313], ["F", "2i", 0.3847, 0.898, 0.6892]]}}, "notes_on_the_results": {"notes": ["DFT reaches this structure both by itself and after a learned potential has taken the relaxation's first steps. No distortion of lower symmetry was looked for, except any that an order of spins or orbitals brings, so the crystal may be unstable against one.", "Its volume ends 8% smaller than in the measured structure from which it began. The calculation leaves out thermal and zero-point expansion.", "The strongest bonds, judged by their lengths, form separate C₁₀H₈ and C₆I₂F₄ groups, and the shortest contact between those is H–F at 2.52 Å. Between atoms other than H it is F–F at 2.58 Å.", "The formation energy is relative to graphite, H₂ molecules, solid I₂ and F₂ molecules.", "No moments survive from a start with parallel spins.", "The band gap is indirect, from the zone-boundary point k = (0.5, 0.5, 0) to Γ. The least direct gap lies at the zone-boundary point k = (0.5, 0.5, 0). Here k is in the reciprocal axes of the conventional cell."]}, "run_times": {"relaxation_and_ground_state": ["The learned potential PET-MAD, first guess at the structure, which DFT may not use (42 atoms): 31 s on 4 vCPUs (AMD EPYC).", "r²SCAN+rVV10 single point, 3 runs (42 atoms): from 9 s (12 k-points) to 26 s (24 k-points, spin-polarised) on 16 vCPUs (Intel Xeon), summing to 55 s.", "r²SCAN+rVV10 relaxation, 3 runs (42 atoms): from 18 s (72 k-points, 2 steps) to 53 s (24 k-points, 12 steps) on 16 vCPUs, summing to 98 s.", "r²SCAN+rVV10 single point with band energies, 2 runs (42 atoms, 24 k-points): 15 s (bands at 26 k-points) and 34 s (bands at 52 k-points) on 16 vCPUs.", "r²SCAN+rVV10+SOC single point with band energies (42 atoms, 12 k-points, bands at 12 k-points): 38 s on 16 vCPUs (Intel Xeon).", "Together these used 66 vCPU-minutes."]}}